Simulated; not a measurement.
{"material": "amorphous SiO₂/largely crystalline HfO₂ with an oxide layer of 50% Be and 50% Mg", "family": "dipole layers between amorphous silica and largely crystalline hafnia", "design": {"dopant": "Mg", "codopant": "Be", "share": 50}, "added_cations_1e14_per_cm2": {"Be": 3.63, "Mg": 3.63}, "method": "Learned potentials made this structure. NEP89 quenched the two films, and PET-MAD relaxed them, and then, with every mass set to 25 u, melted the middle of the stack at 5000 K, held it at 3200 K for 4.5 ps, cooled it to 1400 K in 9 ps and then to 100 K, and relaxed it. r²SCAN at 500 eV (PAW, Γ point, dipole correction) then relaxed it for up to 12 steps, towards 0.12 eV/Å. Atoms tagged 0 stayed where the potentials put them, and those tagged 2 moved as one body. The undoped stacks' and crystalline oxides' values were calculated beforehand in the DFT code, with the same PAW files. A threshold shift is the vacuum step of a blank, which is the same stack with a layer of HfO₂, less this stack's.", "check_against_measurements": "This method missed its check: for six elements, differences between mean shifts were 0.32 V off, where 0.25 was allowed and predicting no change gives 0.44. That supports a large change's direction, and not its size. The other quantities are unchecked. No measured shift was compared for Be.", "limits": "There is no silicon channel, gate metal or fixed charge, and the layer was put at the interface by hand. The potentials have no explicit long-range electrostatics. PET-MAD's energies favour large dipoles more than r²SCAN's do, so it probably exaggerates differences between layers. The slab's free faces can set its gap. The melt's height is fixed by an assumed volume for each oxide, which the added thickness mostly repeats.", "note": "This is one small glass. Its step scatters from glass to glass by 0.6 to 1.2 V, depending on the layer, so only the mean of many is a prediction. A state's shares are as the DFT code divides it among the atoms, and another division would give other shares.", "zero_of_the_shifts": "The blank only adds HfO₂ to HfO₂, which should shift nothing, yet its vacuum step lies 0.26 ± 0.05 V from that of the stack with no layer, for an unknown cause. So the zero of these shifts is unsure by about that much, and those from the blank were mostly more negative than the measured ones. This layer's mean shift is negative from the blank and positive from the stack with no layer, so the calculation doesn't show which way it moves a threshold.", "threshold_shift_of_all_cells_V": {"mean": -0.134, "standard_error": 0.073, "cells": 125, "mean_from_the_stack_with_no_layer": 0.137}, "r2SCAN": {"vacuum_step_hafnia_less_silica_eV": -1.359, "slab_gap_eV": 3.321, "highest_filled_state_shares": {"Si": 0.01, "O": 0.94, "Hf": 0.01, "Be": 0.02, "Mg": 0.03}, "lowest_empty_state_shares": {"Si": 0.0, "O": 0.43, "Hf": 0.56, "Be": 0.0, "Mg": 0.0}, "threshold_shift_V": 0.199, "largest_force_left_eV_per_angstrom": 0.106, "dopants": {"Be": {"effective_coordination_number": 3.18, "oxygen_bond_angstrom": 1.574, "share_of_its_oxygens_on_Si": 0.33, "share_of_its_oxygens_on_Hf": 0.58}, "Mg": {"effective_coordination_number": 4.3, "oxygen_bond_angstrom": 2.026, "share_of_its_oxygens_on_Si": 0.62, "share_of_its_oxygens_on_Hf": 0.46}}, "Si_O_Si_bridges": 41, "oxygens_on_one_Si": 14, "O_O_bonds": 0}, "structure_from_the_learned_potentials": {"cell_angstrom": [10.5, 10.5, 28.0], "elements": "Si Si O O Si O Si O Si Si O O O O O O Si O O Si O O Si O O O O O Si O O O O Si O O Si Si O O Si O Si Si O O Si Si O O O O O O Si O O O O O O O Si O O Si O Si Si O O Si O O O O O O Hf O Hf O O O Hf O O O O O O O Hf O O Hf O O O Hf O Hf Hf Hf Hf O Hf O Hf Hf O Hf O O O O O Hf O O Hf Hf O O Hf Hf O O O O O O O O O Hf Hf O O O Hf O Hf Hf O O Be Be Be O Mg O Be O Mg Mg O O Mg O", "tags": "0101000011100001110111100100111111100110000111000101011000111001111011102221111221112111112212221111212212212112212121122121211112111222112111121111111111111111", "positions_angstrom": [[4.026, 0.804, 6.131], [8.702, 4.678, 10.342], [7.85, 9.579, 5.285], [7.782, 8.041, 12.427], [6.425, 9.243, 6.043], [7.815, 1.216, 8.499], [9.622, 6.257, 5.96], [5.628, 2.714, 8.778], [5.258, 8.234, 10.999], [2.967, 2.376, 10.567], [1.031, 5.87, 12.009], [0.784, 2.546, 5.44], [5.471, 4.987, 5.491], [0.204, 5.222, 5.26], [9.85, 6.064, 7.579], [6.049, 7.824, 9.619], [6.97, 2.158, 9.518], [1.817, 9.979, 9.556], [6.724, 6.075, 7.552], [6.555, 6.369, 9.126], [10.174, 4.52, 9.674], [3.688, 3.769, 10.237], [1.224, 5.344, 13.549], [9.876, 7.841, 5.613], [8.093, 5.905, 5.451], [3.778, 8.714, 10.566], [2.8, 4.302, 5.379], [1.184, 4.244, 7.453], [8.755, 8.68, 11.288], [6.596, 1.448, 10.925], [1.305, 6.385, 9.363], [2.157, 2.005, 9.223], [9.609, 9.783, 12.153], [4.736, 4.042, 9.056], [5.523, 5.274, 9.675], [3.598, 0.368, 7.664], [8.024, 10.09, 8.408], [0.755, 6.906, 10.814], [5.725, 9.652, 11.747], [4.524, 2.376, 5.975], [1.084, 0.961, 5.743], [5.212, 10.276, 5.659], [9.383, 9.387, 5.855], [9.59, 10.342, 13.677], [8.641, 4.821, 11.932], [4.035, 1.135, 10.779], [1.238, 4.073, 5.841], [2.177, 0.593, 8.453], [4.113, 4.438, 7.632], [8.048, 2.662, 14.789], [6.049, 7.687, 5.644], [5.346, 6.92, 11.904], [2.629, 0.649, 5.262], [7.961, 6.012, 9.797], [7.756, 1.216, 15.344], [6.734, 9.429, 7.645], [9.28, 9.691, 7.46], [1.032, 0.646, 7.331], [7.904, 3.394, 9.84], [2.039, 2.637, 11.829], [1.506, 8.198, 11.448], [10.432, 10.447, 5.162], [4.257, 4.004, 6.074], [7.976, 10.489, 14.184], [0.184, 4.138, 13.732], [2.416, 9.464, 10.969], [8.245, 9.46, 9.917], [0.467, 5.274, 8.473], [5.347, 0.75, 11.692], [0.051, 9.404, 14.596], [2.173, 10.414, 12.263], [6.55, 6.152, 5.958], [5.505, 9.749, 22.026], [7.971, 8.33, 20.684], [2.956, 9.872, 22.14], [10.284, 1.3, 13.667], [7.332, 4.552, 16.688], [0.127, 1.105, 20.029], [1.981, 2.495, 16.747], [10.478, 9.9, 22.183], [9.807, 1.326, 21.83], [1.842, 4.525, 16.224], [0.247, 8.163, 20.143], [7.693, 6.466, 18.745], [9.574, 4.663, 21.697], [2.411, 0.219, 14.984], [8.766, 0.655, 16.441], [7.584, 2.288, 18.564], [2.924, 8.434, 16.387], [0.196, 4.772, 20.074], [3.067, 6.53, 22.067], [7.995, 4.478, 20.513], [5.601, 1.595, 18.058], [0.571, 2.989, 21.976], [8.44, 6.355, 22.157], [6.727, 9.934, 20.457], [2.176, 6.408, 18.327], [6.244, 1.264, 16.018], [5.228, 5.285, 19.971], [0.956, 6.309, 16.672], [5.535, 1.273, 20.221], [3.877, 8.592, 18.279], [4.21, 8.212, 21.578], [1.9, 2.985, 20.451], [8.61, 8.031, 17.794], [2.723, 8.239, 20.164], [1.612, 9.935, 20.533], [8.136, 5.188, 14.285], [4.262, 1.026, 21.83], [9.287, 1.224, 18.231], [5.836, 6.755, 14.401], [9.632, 8.005, 21.735], [0.38, 6.415, 22.038], [5.352, 8.247, 19.926], [2.8, 4.777, 20.223], [4.84, 6.81, 17.678], [5.788, 1.716, 22.838], [3.881, 4.936, 18.223], [8.226, 9.847, 18.672], [8.658, 2.935, 22.538], [6.936, 6.304, 20.64], [8.564, 4.43, 18.292], [8.046, 0.845, 21.109], [5.142, 10.096, 18.277], [4.33, 4.913, 21.732], [6.108, 6.156, 16.236], [4.396, 4.838, 16.117], [0.007, 8.261, 17.051], [2.85, 2.673, 14.788], [3.486, 2.99, 21.901], [7.393, 7.862, 16.287], [9.723, 5.857, 17.398], [3.798, 1.554, 16.928], [5.559, 6.742, 22.014], [2.74, 1.121, 20.309], [1.694, 6.439, 20.469], [4.402, 0.906, 15.049], [9.943, 3.12, 17.887], [6.018, 4.268, 22.518], [4.991, 9.52, 15.016], [1.697, 1.542, 13.394], [2.087, 9.742, 18.43], [1.299, 9.714, 16.485], [6.847, 2.783, 21.599], [2.374, 3.275, 18.466], [3.148, 8.049, 13.764], [7.869, 4.079, 15.258], [3.15, 4.362, 15.151], [3.688, 8.66, 14.989], [2.83, 5.09, 13.774], [7.187, 6.187, 12.808], [5.049, 3.394, 18.401], [9.204, 4.519, 13.358], [9.756, 7.492, 10.769], [4.141, 6.513, 13.337], [6.688, 8.69, 14.253], [0.685, 1.02, 17.107], [5.034, 1.301, 13.179], [1.305, 8.316, 13.491], [0.831, 6.593, 14.583]]}, "structure_after_r2SCAN": {"cell_angstrom": [10.5, 10.5, 28.0], "elements": "Si Si O O Si O Si O Si Si O O O O O O Si O O Si O O Si O O O O O Si O O O O Si O O Si Si O O Si O Si Si O O Si Si O O O O O O Si O O O O O O O Si O O Si O Si Si O O Si O O O O O O Hf O Hf O O O Hf O O O O O O O Hf O O Hf O O O Hf O Hf Hf Hf Hf O Hf O Hf Hf O Hf O O O O O Hf O O Hf Hf O O Hf Hf O O O O O O O O O Hf Hf O O O Hf O Hf Hf O O Be Be Be O Mg O Be O Mg Mg O O Mg O", "tags": "0101000011100001110111100100111111100110000111000101011000111001111011102221111221112111112212221111212212212112212121122121211112111222112111121111111111111111", "positions_angstrom": [[4.026, 0.804, 6.131], [8.721, 4.673, 10.35], [7.85, 9.579, 5.285], [7.911, 8.037, 12.375], [6.425, 9.243, 6.043], [7.815, 1.216, 8.499], [9.622, 6.257, 5.96], [5.628, 2.714, 8.778], [5.316, 8.219, 10.918], [3.004, 2.364, 10.553], [1.126, 5.796, 11.972], [0.784, 2.546, 5.44], [5.471, 4.987, 5.491], [0.204, 5.222, 5.26], [9.85, 6.064, 7.579], [6.118, 7.83, 9.551], [6.984, 2.173, 9.5], [1.836, 9.932, 9.514], [6.724, 6.075, 7.552], [6.582, 6.354, 9.117], [10.192, 4.534, 9.692], [3.685, 3.775, 10.222], [1.361, 5.259, 13.505], [9.876, 7.841, 5.613], [8.093, 5.905, 5.451], [3.845, 8.646, 10.415], [2.8, 4.302, 5.379], [1.184, 4.244, 7.453], [8.884, 8.666, 11.23], [6.657, 1.454, 10.91], [1.376, 6.342, 9.324], [2.137, 1.988, 9.248], [9.798, 9.739, 12.067], [4.743, 4.045, 9.048], [5.548, 5.263, 9.668], [3.598, 0.368, 7.664], [8.024, 10.09, 8.408], [0.838, 6.839, 10.784], [5.758, 9.64, 11.645], [4.524, 2.376, 5.975], [1.084, 0.961, 5.743], [5.212, 10.276, 5.659], [9.383, 9.387, 5.855], [9.854, 10.244, 13.609], [8.67, 4.815, 11.946], [4.1, 1.14, 10.696], [1.238, 4.073, 5.841], [2.177, 0.593, 8.453], [4.113, 4.438, 7.632], [8.285, 2.586, 14.538], [6.049, 7.687, 5.644], [5.449, 6.892, 11.8], [2.629, 0.649, 5.262], [7.973, 6.011, 9.831], [8.054, 1.17, 15.207], [6.734, 9.429, 7.645], [9.28, 9.691, 7.46], [1.032, 0.646, 7.331], [7.92, 3.408, 9.823], [2.139, 2.573, 11.869], [1.622, 8.109, 11.403], [10.432, 10.447, 5.162], [4.257, 4.004, 6.074], [8.245, 10.394, 14.122], [0.194, 4.195, 13.762], [2.497, 9.37, 10.871], [8.301, 9.45, 9.904], [0.467, 5.274, 8.473], [5.395, 0.731, 11.616], [0.299, 9.285, 14.507], [2.36, 10.295, 12.186], [6.55, 6.152, 5.958], [6.041, 9.571, 21.916], [8.506, 8.152, 20.574], [3.491, 9.694, 22.029], [10.558, 1.2, 13.646], [7.687, 4.312, 16.664], [0.632, 0.95, 19.915], [2.231, 2.382, 16.715], [11.014, 9.722, 22.072], [10.342, 1.148, 21.72], [2.14, 4.398, 16.12], [0.787, 7.979, 20.045], [8.187, 6.288, 18.645], [10.109, 4.485, 21.587], [2.742, 0.026, 14.906], [9.094, 0.717, 16.315], [8.019, 2.163, 18.515], [3.344, 8.223, 16.278], [0.73, 4.61, 19.973], [3.602, 6.352, 21.957], [8.53, 4.3, 20.403], [5.98, 1.43, 17.961], [1.106, 2.811, 21.866], [8.975, 6.177, 22.047], [7.262, 9.756, 20.346], [2.676, 6.245, 18.22], [6.561, 1.216, 15.905], [5.772, 5.107, 19.859], [1.373, 6.184, 16.598], [6.07, 1.095, 20.111], [4.355, 8.372, 18.142], [4.745, 8.034, 21.468], [2.435, 2.807, 20.34], [9.012, 7.825, 17.622], [3.258, 8.061, 20.054], [2.147, 9.757, 20.423], [8.069, 5.134, 14.318], [4.797, 0.848, 21.72], [9.688, 1.057, 18.127], [5.992, 6.754, 14.271], [10.168, 7.827, 21.624], [0.915, 6.237, 21.928], [5.87, 8.114, 19.792], [3.336, 4.599, 20.113], [5.353, 6.606, 17.52], [6.323, 1.538, 22.728], [4.358, 4.799, 18.083], [8.646, 9.668, 18.505], [9.193, 2.757, 22.428], [7.471, 6.126, 20.53], [8.989, 4.238, 18.187], [8.581, 0.667, 20.998], [5.517, 9.939, 18.071], [4.865, 4.735, 21.622], [6.524, 5.953, 15.955], [4.733, 4.651, 15.949], [0.416, 8.121, 16.965], [3.085, 2.526, 14.748], [4.022, 2.812, 21.791], [7.781, 7.658, 16.134], [10.136, 5.695, 17.263], [4.088, 1.425, 16.876], [6.094, 6.564, 21.904], [3.275, 0.943, 20.199], [2.229, 6.261, 20.359], [4.682, 0.826, 15.012], [10.403, 2.956, 17.745], [6.554, 4.09, 22.408], [5.302, 9.461, 14.899], [1.971, 1.358, 13.368], [2.57, 9.55, 18.329], [1.741, 9.54, 16.444], [7.383, 2.605, 21.489], [2.738, 3.174, 18.365], [3.4, 7.985, 13.649], [8.077, 3.901, 15.213], [3.393, 4.194, 15.035], [4.032, 8.556, 14.854], [2.974, 4.941, 13.671], [7.251, 6.189, 12.675], [5.371, 3.18, 18.366], [9.23, 4.513, 13.366], [9.852, 7.45, 10.707], [4.286, 6.394, 13.242], [6.961, 8.636, 14.173], [1.045, 0.792, 17.074], [5.095, 1.286, 13.1], [1.558, 8.216, 13.437], [1.128, 6.534, 14.551]]}, "run_times": ["melt and quench of 2 cells with the learned potential PET-MAD, 64 runs (160 atoms): 2,148 to 7,943 s each on 4 vCPUs (AMD EPYC, Intel Xeon).", "r²SCAN relaxation, 126 runs (160 atoms): 101 to 791 s each on 16 vCPUs (AMD EPYC, Intel Xeon).", "HSE06 single point, 4 runs (160 atoms): 426 to 880 s each on 16 vCPUs (AMD EPYC, Intel Xeon)."]}